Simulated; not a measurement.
{"formula": "MoPt14Cu", "space_group": "P4/mmm", "property": "electric field gradients and quadrupole couplings", "method": {"name": "r²SCAN", "program": "dft", "known_error": "These runs use's own PAW data, which differ from the ground state's."}, "notes": ["The gradients are for atoms at rest. Vzz is the tensor's principal value of largest size. A coupling is the size of eQVzz/h, for the isotope's tabulated quadrupole moment Q (Stone, IAEA, INDC(NDS)-0833, 2021). A site's number counts its element's sites in the structure's order.", "Spin–orbit coupling is left out, which can move the gradients at and beside Pt. In our tests it moved some heavy elements' by next to nothing, and Bi's in Bi₂Se₃ by over half."], "caution": "Some of these results are doubtful; see the notes after them.", "structure": {"cell": {"a": 5.533, "c": 7.869}, "sites": [["Mo", "1a", 0, 0, 0], ["Pt", "1b", 0, 0, 0.5], ["Pt", "1d", 0.5, 0.5, 0.5], ["Pt", "2e", 0, 0.5, 0.5], ["Pt", "2f", 0, 0.5, 0], ["Pt", "8r", 0.2492, 0.2492, 0.2421], ["Cu", "1c", 0.5, 0.5, 0]], "relaxed_in": "r²SCAN", "starting_structure": "a calculated one from the Alexandria database"}, "values": {"sites": {"Mo": {"Vzz_1e21_V_per_m2": -0.43, "asymmetry": 0.0, "isotope": "95Mo", "quadrupole_coupling_size_MHz": 0.228, "highest_NQR_line_MHz": 0.068}, "Pt1": {"Vzz_1e21_V_per_m2": 4.69, "asymmetry": 0.0, "Vzz_axis": "along c"}, "Pt2": {"Vzz_1e21_V_per_m2": -5.07, "asymmetry": 0.0, "Vzz_axis": "along c"}, "Pt3": {"Vzz_1e21_V_per_m2": 3.06, "asymmetry": 0.71, "Vzz_axis": "along c"}, "Pt4": {"Vzz_1e21_V_per_m2": 8.02, "asymmetry": 0.17, "Vzz_axis": "at right angles to c (towards a neighbouring Mo)"}, "Pt5": {"Vzz_1e21_V_per_m2": 3.6, "asymmetry": 0.51, "Vzz_axis": "along its bonds to Mo and Pt"}, "Cu": {"Vzz_1e21_V_per_m2": 0.77, "asymmetry": 0.0, "isotope": "63Cu", "quadrupole_coupling_size_MHz": 4.1, "highest_NQR_line_MHz": 2.05}}}, "ground_state": {"method": "r²SCAN", "program": "dft", "energy_above_hull_meV_per_atom": 21, "magnetic_order": "none"}, "notes_on_the_results": {"notes": ["At Pt1, a coarser mesh of k-points changes the gradient by 7%.", "At Pt2, a coarser mesh of k-points changes the gradient by 10%.", "At Pt3, a coarser mesh of k-points changes the gradient by 13%.", "By Löwdin's projections in the DFT code, Pt1's d orbitals hold 8.98 electrons, and dxy + dx²−y² − (dxz + dyz)/2 − dz² is +0.02, with z along the axis of Vzz; Pt2's d orbitals hold 9.02 electrons, and dxy + dx²−y² − (dxz + dyz)/2 − dz² is −0.11, with z along the axis of Vzz; Pt4's d orbitals hold 8.92 electrons, and dxy + dx²−y² − (dxz + dyz)/2 − dz² is +0.11, with z along the axis of Vzz. These counts move charge from anions to cations, so they compare only between sites with like neighbours, and to about 0.03 electron. A positive imbalance makes Vzz more positive, but uneven p orbitals, which aren't counted, often outweigh it.", "The gradient at Pt1, Pt2, Pt3, Pt4 and Pt5 is what is left of large parts that cancel.", "At Mo and Cu, a coarser mesh of k-points may change the gradient by up to a quarter, or by 0.04 × 10²¹ V/m² where it is small.", "We haven't compared a gradient at Pt1, Pt2, Pt3, Pt4 and Pt5 with measurement, so the known error doesn't cover it."]}, "run_times": {"this_property": ["r²SCAN single point with electric field gradients (16 atoms, 768 k-points): 3.2 min on 4 vCPUs (Intel Xeon).", "r²SCAN single point with electric field gradients on a coarser k-mesh as a check (16 atoms, 392 k-points): 2.3 min on 4 vCPUs (Intel Xeon).", "r²SCAN single point (16 atoms, 864 k-points): 51 s on 16 vCPUs (Intel Xeon).", "Together these used 36 vCPU-minutes."]}}